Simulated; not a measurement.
{"formula": "SiTe2", "space_group": "Ibam", "property": "lattice thermal conductivity", "of": {"temperature_K": 300}, "method": {"name": "the phonons' Boltzmann equation by relaxation times, with three-phonon and isotope scattering, and wave-like tunnelling between branches, on forces from r²SCAN+rVV10", "program": "The DFT code and phono3py 4.13, with our own scripts for the force constants", "known_error": "In our tests near 300 K, some in PBEsol, crystals that were too anharmonic for this method or had imaginary modes came out at 0.3 to 4 times the measured value."}, "notes": ["Wavevectors q are in the reciprocal axes of the conventional cell.", "The values leave out spin–orbit coupling.", "The remaining notes are on the crystal's structure and ground state.", "The ground state's two gaps alone don't show whether spin–orbit coupling has inverted the bands.", "With spin–orbit coupling a gap in r²SCAN+rVV10 is usually too narrow, unless the bands are inverted, so it needn't be nearer the real one than the gap without."], "caution": "Some of these results are doubtful; see the notes after them.", "values": {"conductivity_W_per_m_K": null}, "structure": {"cell": {"a": 6.791, "b": 9.486, "c": 6.438}, "sites": [["Si", "4a", 0, 0, 0.25], ["Te", "8j", 0.2185, 0.1326, 0]], "relaxed_in": "r²SCAN+rVV10", "starting_structure": "a calculated one from the Alexandria database"}, "ground_state": {"method": "r²SCAN+rVV10", "program": "dft", "energy_above_hull_meV_per_atom": 32, "magnetic_order": "none"}, "notes_on_the_results": {"notes": ["The conductivity isn't settled, since the fitted force constants give imaginary phonons, among them a long sound wave of 3i cm⁻¹ at q = (2/11, 0, 0) (in the Brillouin zone of Ibam), moving the atoms mostly along c, with 90% of its kinetic energy on Te, which may be the fit's error or a real instability.", "With the imaginary modes simply left out, phono3py gives 3.1 W/(m K) at 300 K, as a mean over directions, with principal values from 0.64 to 7.8. That is by relaxation times and tunnelling, and without four-phonon scattering. It may be far off, and counts as no value. In our test in DFT, five real crystals with modes of up to 110i cm⁻¹ came out at 0.3 to 1.9 times their measured conductivities.", "A separate calculation of its harmonic spectrum, by frozen waves, found no imaginary mode at its own wavevectors.", "The remaining notes are on the crystal's structure and ground state.", "The crystal's relaxation moved far from the starting structure.", "The crystal lies 32 meV per atom above another structure of this formula, one built by analogy with a form of SiS₂, in space group P2_1/c, whose strongest bonds, judged by their lengths, form a three-dimensional network.", "In r²SCAN+rVV10, a gap as narrow as this crystal's is often half the real one, or less."]}, "run_times": {"this_property": ["Drawing of randomly displaced supercells: 1 s on 4 vCPUs (Intel Xeon).", "r²SCAN+rVV10 single point, 160 runs: from 9 s (18 atoms, 32 k-points) to 28 s (30 atoms, 36 k-points) on 16 vCPUs (AMD EPYC), summing to 41 min.", "r²SCAN DFPT permittivity and Born charges with their ground state (6 atoms, 192 k-points, further k-points of its own for the field's response): 43 s on 16 vCPUs (AMD EPYC).", "phono3py, harmonic phonons, after a fit of force constants to given forces (6 atoms, 2,178 q-points): 14 s on 16 vCPUs (AMD EPYC).", "phono3py, phonon Boltzmann transport by relaxation times with three-phonon scattering, after a fit of force constants to given forces (6 atoms, 2,178 q-points): 5.1 min on 16 vCPUs (AMD EPYC).", "Together these used 12 vCPU-hours."]}}